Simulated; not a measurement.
{"formula": "Sc4Cu2AgAl", "space_group": "R-3m", "property": "orbital make-up of the electronic states", "method": {"name": "r²SCAN, with Löwdin's projections of the states", "program": "our DFT code", "known_error": "In our tests on 61 crystals, our DFT code and VASP agreed within 0.05 eV on a centre and 1 point on a share nine times in ten, but another choice of orbitals often changes a share by 10 to 60% of itself, and typically moves a centre by 0.1 eV, or by 0.3 for an early metal's d and 0.7 for a metal's p."}, "notes": ["Our DFT code projects the states on free atoms' orbitals, made orthogonal by Löwdin's method, and our own script averages over energy, so counts and shares are approximate.", "A shell's centre is the mean energy of the middle 80% of its filled states, over all its element's atoms, and its marks are the means around their 10% and 90% points. Its count includes its share of the bonds, so a formally empty shell has one too.", "Energies are from the Fermi level, and states are counted down to −12 eV, or −17 for Sc 3d and Al 3p. A shell may have gaps between its marks, so its centre is a mean and needn't be a level. Weight in a distant band can pull a mark far out, and the centre too.", "Densities of states are of both spins, and are converged to about 5%, except beside narrow peaks and in dips. Those at the Fermi level are averaged over about 0.1 eV, so beside a steep edge they take in its tail.", "The rest of the states lies in shells that aren't named, such as most elements' outer s, or in no orbital, as between the atoms. Most metals' empty p shells aren't projected on, so their neighbours' counts and shares take in part of that weight.", "The d shell of Sc is wide enough to take in part of the neighbours' states, so its weight in the filled states and at the Fermi level can be too high."], "values": {"filled_shells": {"Sc 3d": {"electrons_per_atom": 1.9, "centre_eV": -1.77, "lower_mark_eV": -4.6, "upper_mark_eV": -0.2}, "Cu 3d": {"electrons_per_atom": 9.7, "centre_eV": -3.18, "lower_mark_eV": -3.5, "upper_mark_eV": -2.6}, "Ag 4d": {"electrons_per_atom": 9.7, "centre_eV": -5.67, "lower_mark_eV": -5.8, "upper_mark_eV": -5.2}, "Al 3p": {"electrons_per_atom": 2.8, "centre_eV": -2.24, "lower_mark_eV": -4.6, "upper_mark_eV": -0.7}}, "states_at_the_fermi_level_per_eV_per_atom": 0.68, "mean_states_per_eV_per_atom_in_ranges_from_the_fermi_level": {"−1.5 to 0 eV": 0.64, "−0.3 to 0 eV": 0.7, "0 to 0.3 eV": 0.73, "0 to 1.5 eV": 0.93}, "shares_at_the_fermi_level_percent": {"Sc 3d": 66, "Al 3p": 6, "Cu 3d": 5, "Ag 4d": 1, "the rest": 22}, "states_at_the_fermi_level_per_eV_per_atom_of_its_element": {"Sc 3d": 0.89, "Cu 3d": 0.14, "Ag 4d": 0.048, "Al 3p": 0.33}}, "structure": {"cell": {"a": 4.693, "c": 23.162}, "sites": [["Sc", "6c", 0, 0, 0.124], ["Sc", "6c", 0, 0, 0.375], ["Cu", "6c", 0, 0, 0.2435], ["Ag", "3a", 0, 0, 0], ["Al", "3b", 0, 0, 0.5]], "relaxed_in": "r²SCAN", "starting_structure": "a calculated one from the Alexandria database"}, "ground_state": {"method": "r²SCAN", "program": "our DFT code", "energy_above_hull_meV_per_atom": 27, "magnetic_order": "none"}, "notes_on_the_results": {"notes": ["Within 1.5 eV of the Fermi level the density of states, per eV and atom and averaged over about 0.1 eV, is highest (1.27) at +1.40 eV. Within 1.5 eV of the Fermi level it is lowest (0.42) at +0.85 eV."]}, "run_times": {"this_property": ["Our DFT code, r²SCAN single point with density of states (8 atoms, 9×9×9 k-mesh, 16×16×16 k-mesh for the density of states): 20 s on 16 vCPUs (AMD EPYC)."]}}